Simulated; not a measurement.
{"formula": "KCu2NbSe4", "space_group": "Ama2", "property": "band gap", "method": {"name": "HSE06, without phonons or spin–orbit coupling, but for the values that name the coupling", "program": "dft", "known_error": "In our tests on nine compounds of Cu with an early transition metal, HSE06 was usually too wide, by 0.3 eV on average, and in two such oxides of Ag it was within 0.25."}, "notes": ["HSE06's band edges were sought on its k-mesh, at points where the ground state's bands lie at or near their edges, and where its own levels pointed to a narrower gap. So a place that symmetry doesn't fix is usually taken from those bands, and is only rough.", "Coordinates of k are in the reciprocal axes of the conventional cell."], "values": {"band_gap_eV": 2.21, "gap_type": "indirect, but nearly direct", "valence_top_at": "zone-boundary point k = (0, 1, 0)", "conduction_bottom_at": "near k = (0, 0, 0.44)", "least_direct_gap_eV": 2.24, "least_direct_gap_at": "zone-boundary point k = (0, 0.5, 0.5)", "band_gap_with_spin_orbit_eV": 2.21}, "structure": {"cell": {"a": 7.62, "b": 18.814, "c": 5.639}, "sites": [["K", "4b", 0.25, 0.1822, 0], ["Cu", "4a", 0, 0, 0.2634], ["Cu", "4b", 0.25, 0.3929, 0.2453], ["Nb", "4b", 0.25, 0.3895, 0.7454], ["Se", "4b", 0.25, 0.2868, 0.4904], ["Se", "4b", 0.25, 0.4972, 0.4972], ["Se", "8c", 0.0089, 0.1076, 0.4964]], "relaxed_in": "r²SCAN+rVV10", "starting_structure": "a measured one from the Crystallography Open Database"}, "ground_state": {"method": "r²SCAN+rVV10", "program": "dft", "energy_above_hull_meV_per_atom": 0, "band_gap_eV": 1.59, "magnetic_order": "none"}, "notes_on_the_results": {"notes": ["Spin–orbit coupling doesn't change the gap in r²SCAN on this structure, and so is taken not to change HSE06's."]}, "run_times": {"this_property": ["HSE06 single point with band energies (16 atoms, 36 k-points, bands at 5 k-points): 92 s on 16 vCPUs (AMD EPYC).", "r²SCAN single point, 2 runs (16 atoms): 21 s (24 k-points) and 43 s (120 k-points) on 4 vCPUs (AMD EPYC).", "r²SCAN single point with band energies (16 atoms, 24 k-points, bands at 50 k-points): 20 s on 16 vCPUs (AMD EPYC).", "r²SCAN single point with band energies (16 atoms, 24 k-points, bands at 18 k-points): 38 s on 4 vCPUs (AMD EPYC).", "r²SCAN+SOC single point with band energies (16 atoms, 24 k-points, with a search for the band edges over many further k-points): 98 s on 16 vCPUs (AMD EPYC).", "Together these used 63 vCPU-minutes.", "Of these, the runs added for a study of the band edges with spin–orbit coupling (methods run: r²SCAN, r²SCAN+SOC) used 38 vCPU-minutes.", "A calculation may also rest on runs that weren't added for it."]}}